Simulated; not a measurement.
{"formula": "Ba3Ag2Sn2", "space_group": "C2/m", "property": "optical response and colour of a metal", "method": {"name": "r²SCAN", "program": "dft", "known_error": "In our tests on 21 metals, its reflectance near 633 nm missed the measured one by 4 percentage points in the median, but by 19 to 28 in copper, TiN and AuAl₂, and in an earlier test by 38 in VN."}, "notes": ["The spectrum is that of independent particles, without local fields or spin–orbit coupling. The free electrons' damping isn't calculated, but taken as 0.1 eV. The transitions between bands are smeared by 0.1 eV, and their lifetimes, which would smooth peaks and dips, are left out.", "A reflectance is a flat surface's at normal incidence, and the colour is that of its mirror reflection in daylight. They and ε are means over polarisations. The film is free-standing and has that mean ε, and the sunlight is AM1.5G. The sphere is far smaller than the wavelength, and a value for a range is a mean over photon energy.", "r²SCAN puts the filled d bands of Ag too high, so any transitions from them begin too low, in a true metal by some tenths of an eV.", "The lowest plasmon is taken as the first energy at which ε₁ rises through zero with an ε₂ under 2, or under 5 if that zero is sharp. The strongest peak of energy loss can lie far higher. Over 8 eV ε₁ often grazes zero, so the plasmon can be many eV wide, and another zero could have counted. Its energy hasn't been tested against measurement."], "structure": {"cell": {"a": 12.571, "b": 5.027, "c": 8.403, "beta": 109.67}, "sites": [["Ba", "2a", 0, 0, 0], ["Ba", "4i", 0.1783, 0, 0.6437], ["Ag", "4i", 0.3091, 0, 0.0703], ["Sn", "4i", 0.4729, 0, 0.6574]], "relaxed_in": "r²SCAN", "starting_structure": "a calculated one from the Alexandria database"}, "values": {"unscreened_plasma_energy_of_free_electrons_eV": 2.34, "least_unscreened_plasma_energy_over_polarisations_eV": 1.22, "polarisation_of_plasmon_and_onset": "in the direction in which the crystal conducts best", "lowest_plasmon_eV": 9.67, "interband_onset_eV": null, "reflectance_percent": {"450 nm": 38, "550 nm": 48, "633 nm": 46, "650 nm": 45}, "permittivity_at_633_nm": {"ε1": 3.2, "ε2": 15}, "interband_ε2": {"0.5 eV": 17, "0.75 eV": 14, "1 eV": 15, "1.25 eV": 15, "1.5 eV": 14, "2 eV": 15, "3 eV": 7.0, "5 eV": 5.6}, "colour_CIELAB": {"L*": 74, "a*": -4, "b*": 9, "C*": 10}, "sunlight_absorbed_by_an_opaque_piece_percent": 56, "daylight_through_a_10_nm_film_percent": 33, "width_of_hyperbolic_range_eV": 0.16, "absorption_of_a_small_sphere_in_water_um2_per_um3": {"400 to 700 nm": 23, "700 to 1350 nm": 7.3}, "mean_interband_ε2_from_800_to_2500_nm": 15}, "ground_state": {"method": "r²SCAN", "program": "dft", "energy_above_hull_meV_per_atom": 52, "magnetic_order": "none"}, "notes_on_the_results": {"notes": ["The free electrons' plasma energy is 2.34 eV (3.2 along b, 2.2 at 43° from c and 1.2 at 23° from a). The plasmon is given for light polarised in the direction in which the crystal conducts best. That polarisation's ε₁ first rises through zero at 1.16 eV, but with an ε₂ of 8.4 that is too damped to count as a plasmon. The lowest zero that is sharp, or has little loss, is the plasmon at 9.67 eV.", "For light polarised in the direction in which the crystal conducts best, the ε₂ of the transitions between bands is already over 1 at 0.3 eV, the lowest energy that is looked at, so no onset is given. A clear window, in which it stays under 1 just above the plasmon, is looked for only where the plasmon lies under 5 eV.", "At 633 nm, by axis, ε is −2.5 + 17i at 54° from c, 4.9 + 10i along b and 7.2 + 18i at 34° from a. Depending on the polarisation, the reflectance runs from 36 to 54%, a contrast of 17 points by the unrounded values.", "The absorption of a small sphere of it in water has no strong, clear peak between 0.5 and 5 eV, but rises to 81 μm² per μm³ by 5 eV. The sphere's plasmon needs ε₁ near −3.5 and a small ε₂.", "From 0.46 eV to 0.62 eV the crystal is hyperbolic: ε₁ is negative for one polarisation and positive for another, and in both larger in size than ε₂. The loss matters least at 0.52 eV, where ε is −27 + 20i along b and 16 + 12i at 25° from a. Its lower end is set by the positive ε₁, and just beyond it ε is 14 + 14i at 27° from a. Its upper end is set by the negative ε₁, and just beyond it ε is −15 + 15i along b."]}, "run_times": {"this_property": ["r²SCAN single point with independent-particle optics (7 atoms, 240 k-points, 120-point k-mesh for the optics, 131 bands, k·p interpolation between the k-points): 2.5 min on 4 vCPUs (Intel Xeon)."]}}